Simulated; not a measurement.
{"formula": "Cr2Rh2N", "space_group": "R-3m", "property": "altermagnetism and spin splitting", "method": {"name": "r²SCAN", "program": "dft", "known_error": "Its classing of a given order agreed with a second analysis for all 137 antiferromagnets in our tests, so it is as sure as the calculated order and structure."}, "notes": ["The remaining notes are on the crystal's structure and ground state.", "A non-collinear magnetic order, of which none was calculated, may be lower.", "r²SCAN can give a metal moments that are too large, or that the real one lacks, and can choose the wrong order."], "caution": "The crystal's structure or ground state is in some doubt; see the notes after the results.", "values": {"is_altermagnet": false, "largest_spin_moment_within_a_sphere_μB": 1.87}, "structure": {"cell": {"a": 2.736, "c": 26.636}, "sites": [["Cr", "6c", 0, 0, 0.3795], ["Rh", "6c", 0, 0, 0.1233], ["N", "3a", 0, 0, 0]], "relaxed_in": "r²SCAN", "starting_structure": "a calculated one, made by putting other elements into a structure from the Materials Project or the Crystallography Open Database and relaxing it with the learned potential PET-OMat"}, "ground_state": {"method": "r²SCAN", "program": "dft", "energy_above_hull_meV_per_atom": 134, "magnetic_order": "antiferromagnetic"}, "notes_on_the_results": {"notes": ["In the calculated order, spins are opposed in 2/3 of the Cr–Cr pairs at 2.74 Å and in 1/3 at 2.92 Å. The real crystal's pattern can be another.", "It isn't an altermagnet, since a translation takes one spin's atoms to the other's, which makes the two spins' bands the same at every k-point. None of the orders that were searched is one.", "The remaining notes are on the crystal's structure and ground state.", "In its magnetic order, a distortion strains the crystal by up to 0.6% and shifts atoms by up to 0.05 Å, which is averaged out in the structure that is given."]}}